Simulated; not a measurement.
{"formula": "K2BaCdBi2", "space_group": "Pmc2_1", "property": "Bader charges", "method": {"name": "r²SCAN+rVV10, with Bader's analysis of the density", "program": "our DFT code", "known_error": "In our tests on over 100 crystals, our DFT code's and VASP's mean charges of an element differed by 0.01 e in the median, and by about 0.3 e at most, in perchlorates, where our DFT code's match a calculation with all the electrons."}, "notes": ["Sites are numbered by element in the order of the structure's list, and are given only where an element's atoms differ by 0.05 e or more.", "A Bader charge is not an oxidation state: in a salt it's usually smaller, and in an alloy it also counts how the atoms share the space.", "Our own script averages the atoms' charges, and gives any maximum of the density on a bond between two like atoms of a non-metal or metalloid to those atoms.", "The values leave out spin–orbit coupling.", "The remaining notes are on the crystal's structure and ground state.", "Without spin–orbit coupling, the gap in r²SCAN+rVV10 of a compound of Pb, Bi or Po can be far wider than the real one, as it is in PbTe and Bi₂Te₃."], "values": {"mean_charges_e": {"K": 0.72, "Ba": 1.25, "Cd": 0.06, "Bi": -1.38}, "charges_of_unlike_sites_e": {"Bi1": -1.34, "Bi2": -1.41}, "mean_basin_volumes_Å3": {"K": 24.9, "Ba": 30.5, "Cd": 29.5, "Bi": 55.9}}, "structure": {"cell": {"a": 5.136, "b": 10.003, "c": 8.625}, "sites": [["K", "2a", 0, 0.1612, 0], ["K", "2b", 0.5, 0.0758, 0.325], ["Ba", "2a", 0, 0.4519, 0.3477], ["Cd", "2b", 0.5, 0.3231, 0.6936], ["Bi", "2a", 0, 0.1781, 0.6046], ["Bi", "2b", 0.5, 0.3845, 0.0604]], "relaxed_in": "r²SCAN+rVV10", "starting_structure": "a calculated one, made by putting other elements into a structure from the Materials Project or the Crystallography Open Database and relaxing it with the learned potential PET-OMat"}, "ground_state": {"method": "r²SCAN+rVV10", "program": "our DFT code", "energy_above_hull_meV_per_atom": 0, "magnetic_order": "none"}, "run_times": {"this_property": ["Our DFT code, r²SCAN+rVV10 single point with Bader charges (12 atoms, 224 k-points): 26 s on 16 vCPUs (Intel Xeon)."]}}